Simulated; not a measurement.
{"formula": "NbPdBi", "space_group": "I4/mmm", "property": "plasma frequency and Fermi velocity", "method": {"name": "r²SCAN", "program": "The DFT code and BoltzTraP2 26.3.1", "known_error": "In our tests on 28 metals, its plasma frequencies missed the measured ones by 13% in the median and were mostly too high, most of all in the magnets Fe and FeSn, at 1.7 and 2.6 times the measured."}, "notes": ["BoltzTraP2 interpolated the bands from 1066 irreducible k-points. The sums over the Fermi surface are at 300 K, without spin–orbit coupling. The plasma frequency is Drude's, unscreened. All electrons are taken to have one mean free path λ, which isn't calculated. Correlations that make electrons heavier are left out."], "values": {"plasma_frequency_eV": 5.16, "rms_fermi_velocity_1e5_m_per_s": 5.27, "resistivity_times_mean_free_path_1e-16_ohm_m2": 10.6, "lowest_plasma_frequency_eV": 2.62, "highest_plasma_frequency_eV": 6.05, "resistivity_times_mean_free_path_along_best_axis_1e-16_ohm_m2": 7.89, "resistivity_times_mean_free_path_along_worst_axis_1e-16_ohm_m2": 32.9}, "structure": {"cell": {"a": 4.105, "c": 14.495}, "sites": [["Nb", "4c", 0, 0.5, 0], ["Pd", "4e", 0, 0, 0.1357], ["Bi", "4e", 0, 0, 0.339]], "relaxed_in": "r²SCAN", "starting_structure": "a calculated one from the Alexandria database"}, "ground_state": {"method": "r²SCAN", "program": "dft", "energy_above_hull_meV_per_atom": 33, "magnetic_order": "none"}, "notes_on_the_results": {"notes": ["The plasma frequency is 6.05 eV in the ab plane and 2.62 along c, with a root mean square of 5.16. On their own k-mesh, these sums have 0.75 states per eV and atom at the Fermi level.", "The resistivity times λ is 7.89 × 10⁻¹⁶ Ω m² in the ab plane and 32.9 along c, with a harmonic mean of 10.6."]}, "run_times": {"this_property": ["r²SCAN single point with band energies, 2 runs (6 atoms, 400 k-points): 12 s (bands at 65 k-points) and 20 s (bands at 161 k-points) on 4 vCPUs (AMD EPYC).", "r²SCAN single point with band energies, 5 runs (6 atoms, 400 k-points): from 8 s (bands at 387 k-points) to 18 s (bands at 1,066 k-points) on 16 vCPUs (AMD EPYC), summing to 62 s.", "BoltzTraP2, band interpolation and Boltzmann transport, 4 runs (6 atoms, 6 bands): from 7 s (65 irreducible k-points) to 16 s (1,066 irreducible k-points) on 4 vCPUs (AMD EPYC), summing to 42 s.", "Together these used 21 vCPU-minutes."]}}